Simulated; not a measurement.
{"formula": "CaGa2Se4", "space_group": "Fddd", "property": "band gap", "method": {"name": "HSE06, without phonons or spin–orbit coupling, but for the values that name the coupling", "program": "dft", "known_error": "In our tests on 150 semiconductors to which it gave 1 to 4 eV, HSE06 missed the measured gap by 0.3 eV on average, and was up to about 1 eV too narrow in ionic ones."}, "notes": ["HSE06's band edges were sought on its k-mesh, at points where the ground state's bands lie at or near their edges, and where its own levels pointed to a narrower gap. So a place that symmetry doesn't fix is usually taken from those bands, and is only rough.", "In our tests on 16 gaps under 4 eV, HSE06 with the coupling was 0.2 eV narrower than measured on average, and it can be 1 eV narrower in an ionic crystal.", "Coordinates of k are in the reciprocal axes of the conventional cell."], "values": {"band_gap_eV": 3.03, "gap_type": "indirect, but nearly direct", "valence_top_at": "near k = (0, 0.82, 0)", "conduction_bottom_at": "near k = (0, 0.33, 0)", "least_direct_gap_eV": 3.06, "least_direct_gap_at": "Γ", "band_gap_with_spin_orbit_eV": 2.97}, "structure": {"origin_choice": 2, "cell": {"a": 12.737, "b": 21.107, "c": 21.213}, "sites": [["Ca", "8a", 0.125, 0.125, 0.125], ["Ca", "8b", 0.125, 0.125, 0.625], ["Ca", "16g", 0.125, 0.125, 0.3729], ["Ga", "32h", 0.0848, 0.3044, 0.2497], ["Ga", "32h", 0.1237, 0.2612, 0.7506], ["Se", "32h", 0.0021, 0.0932, 0.2486], ["Se", "32h", 0.016, 0.083, 0.7514], ["Se", "32h", -0.0016, 0.2502, 0.1631], ["Se", "32h", 0.0016, 0.2501, 0.6636]], "relaxed_in": "r²SCAN", "starting_structure": "a measured one from the Crystallography Open Database"}, "ground_state": {"method": "r²SCAN", "program": "dft", "energy_above_hull_meV_per_atom": 0, "band_gap_eV": 2.45, "magnetic_order": "none"}, "notes_on_the_results": {"notes": ["At their nearest, the two edges' k-points lie 0.15 Å⁻¹ apart.", "The gap with spin–orbit coupling is HSE06's, less the 0.06 eV that the coupling takes from the gap in r²SCAN on this structure.", "The remaining notes are on the crystal's structure and ground state.", "An estimate puts this formula's other structure higher. It rests on a stored DFT result in the DFT code's r²SCAN+rVV10, shifted by a fit to the scale of the DFT code's r²SCAN. Only the shift depends on a structure that a learned potential relaxed."]}, "run_times": {"this_property": ["HSE06 single point with band energies (56 atoms, 4 k-points, bands at 3 k-points): 95 s on 32 vCPUs (AMD EPYC).", "r²SCAN+SOC single point with band energies (56 atoms, 2×2×2 k-mesh, with a search for the band edges over many further k-points): 2.7 min on 16 vCPUs (AMD EPYC).", "Together these used 94 vCPU-minutes.", "Of these, the runs added for a study of the band edges with spin–orbit coupling (methods run: r²SCAN+SOC) used 43 vCPU-minutes.", "A calculation may also rest on runs that weren't added for it."]}}